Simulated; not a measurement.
{"formula": "Ti3As", "space_group": "P4_2/n", "property": "magnetic moments under pressure", "method": {"name": "r²SCAN, from cells of slightly less and more volume with the shape and atoms relaxed, at 0 K", "program": "dft", "known_error": "In our tests of r²SCAN on three strongly magnetic metals, the net moment's fall with pressure was within 12% of the measured one in two of them, but three times too small in YFe₂, and in 29 crystals whose d ln m/d ln V was 1 or more, another meta-GGA found no magnetic order in half, and typically differed by a factor of two in the rest."}, "caution": "The crystal's structure or ground state is in some doubt; see the notes after the results.", "values": {"log_moment_slope_with_log_volume": 5.59, "hydrostatic_bulk_modulus_GPa": 138}, "structure": {"origin_choice": 2, "cell": {"a": 10.135, "c": 5.109}, "sites": [["Ti", "8g", 0.0345, 0.5681, 0.2438], ["Ti", "8g", 0.1066, 0.2219, 0.0367], ["Ti", "8g", 0.145, 0.6675, 0.7123], ["As", "8g", 0.0449, 0.2087, 0.5383]], "relaxed_in": "r²SCAN", "starting_structure": "a calculated one from the Materials Project"}, "ground_state": {"method": "r²SCAN", "program": "dft", "energy_above_hull_meV_per_atom": 0, "magnetic_order": "antiferromagnetic"}, "notes_on_the_results": {"notes": ["With 2% less and more volume (steps of 0.02 in ln V), and the shape and atoms relaxed, in the same magnetic order, the pressure changes by +2.88 and −2.65 GPa, which is a bulk modulus of 138 GPa. Each 1% of volume changes a by 0.33% and c by 0.34%.", "The integral of the spin density's size, which is 0.24 μB per atom, changes by −11.10% when squeezed and by +11.25% when stretched, so d ln m/d ln V is 5.59.", "The remaining notes are on the crystal's structure and ground state.", "Only some starts reach its moments, and DFT often gives such a metal moments that the real one lacks, so this one's may not be real."]}, "run_times": {"this_property": ["r²SCAN relaxation in a fixed cell, 5 runs (32 atoms, 180 k-points, spin-polarised): from 2.9 min (2 steps) to 5.4 min (4 steps) on 16 vCPUs (AMD EPYC), summing to 20 min."]}}